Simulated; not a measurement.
{"formula": "Li2UGeSe4", "space_group": "P2/m", "property": "Bader charges", "method": {"name": "r²SCAN, with Bader's analysis of the density", "program": "our DFT code", "known_error": "In our tests on over 100 crystals, our DFT code's and VASP's mean charges of an element differed by 0.01 e in the median, and by about 0.3 e at most, in perchlorates, where our DFT code's match a calculation with all the electrons."}, "notes": ["Sites are numbered by element in the order of the structure's list, and are given only where an element's atoms differ by 0.05 e or more.", "A Bader charge is not an oxidation state: in a salt it's usually smaller, and in an alloy it also counts how the atoms share the space.", "Our own script averages the atoms' charges, and gives any maximum of the density on a bond between two like atoms of a non-metal or metalloid to those atoms.", "The values leave out spin–orbit coupling.", "The remaining notes are on the crystal's structure and ground state.", "A partly filled 5f shell has several states in r²SCAN, and a calculation can end in one that is up to 0.1 eV per atom above the lowest, with another gap and another ranking of the magnetic orders.", "The ground state's moments on uranium are the spins alone, without the orbital moments that spin–orbit coupling brings. The real moments on uranium, and their order, may be quite different, or they may vanish.", "r²SCAN puts the filled 5f levels of uranium too high and the empty ones too low, so the real gap may be much wider than r²SCAN's.", "r²SCAN can choose the wrong magnetic order, or give one to a crystal that really has none."], "structure": {"cell": {"a": 6.768, "b": 4.087, "c": 7.05, "beta": 109.75}, "sites": [["Li", "1a", 0, 0, 0], ["Li", "1f", 0, 0.5, 0.5], ["U", "1e", 0.5, 0.5, 0], ["Ge", "1g", 0.5, 0, 0.5], ["Se", "2m", 0.2483, 0, 0.7469], ["Se", "2n", 0.2555, 0.5, 0.2478]], "relaxed_in": "r²SCAN", "starting_structure": "a calculated one from the Alexandria database"}, "values": {"mean_charges_e": {"Li": 0.91, "U": 1.95, "Ge": 0.78, "Se": -1.14}, "charges_of_unlike_sites_e": {"Se1": -1.18, "Se2": -1.09}, "mean_basin_volumes_Å3": {"Li": 4.1, "U": 20.6, "Ge": 18.1, "Se": 34.1}}, "ground_state": {"method": "r²SCAN", "program": "our DFT code", "energy_above_hull_meV_per_atom": 41, "magnetic_order": "antiferromagnetic"}, "run_times": {"this_property": ["Our DFT code, r²SCAN single point with Bader charges (16 atoms, 120 k-points, spin-polarised): 88 s on 16 vCPUs (Intel Xeon)."]}}